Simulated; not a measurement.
{"formula": "Ba2SrSn2O7", "space_group": "I4/mmm", "property": "elastic stiffness", "method": {"name": "r²SCAN, from the stresses under strains of about 1% with the atoms relaxed, at 0 K", "program": "dft", "known_error": "In our tests of r²SCAN on semiconductors and insulators without moments, the bulk modulus was typically 6% from the measured one (167 crystals), and the shear modulus 4%, mostly too high (57)."}, "notes": ["The constants are the independent ones, in Voigt's notation, with x along a and y in the plane of a and b.", "The first three moduli are a polycrystal's, as Hill's means of Reuss's and Voigt's bounds, and they give the sound speeds and the Debye temperature. The hydrostatic bulk modulus is a single crystal's, in the limit of zero pressure. The minimum conductivity is Cahill's estimate of what vibrations alone would carry in the same solid fully disordered, at high temperature, and isn't the crystal's.", "An elastically stable crystal can still have unstable vibrations.", "The values leave out spin–orbit coupling.", "The remaining notes are on the crystal's structure and ground state.", "The gap in r²SCAN is typically 20 to 30% too narrow, by our tests."], "structure": {"cell": {"a": 4.114, "c": 21.417}, "sites": [["Ba", "4e", 0, 0, 0.1844], ["Sr", "2a", 0, 0, 0], ["Sn", "4e", 0, 0, 0.4052], ["O", "2b", 0, 0, 0.5], ["O", "4e", 0, 0, 0.3087], ["O", "8g", 0, 0.5, 0.0921]], "relaxed_in": "r²SCAN", "starting_structure": "a calculated one, made by putting other elements into a structure from the Materials Project or the Crystallography Open Database and relaxing it with the learned potential PET-OMat"}, "values": {"bulk_modulus_GPa": 127, "shear_modulus_GPa": 69.3, "young_modulus_GPa": 176, "poisson_ratio": 0.27, "elastically_stable": true, "elastic_constants_GPa": {"C11": 241, "C12": 69.7, "C13": 75.0, "C33": 224, "C44": 55.3, "C66": 79.4}, "density_g_per_cm3": 6.52, "hydrostatic_bulk_modulus_GPa": 127, "bulk_modulus_bounds_GPa": [127, 127], "shear_modulus_bounds_GPa": [68.0, 70.5], "universal_anisotropy_index": 0.18, "bulk_over_shear_modulus": 1.84, "young_moduli_along_x_y_z_GPa": [207, 207, 188], "linear_compressibilities_along_x_y_z_per_TPa": [2.55, 2.55, 2.76], "longitudinal_sound_speed_km_per_s": 5.8, "transverse_sound_speed_km_per_s": 3.26, "mean_sound_speed_km_per_s": 3.63, "debye_temperature_K": 437, "minimum_lattice_thermal_conductivity_W_per_m_K": 1.1}, "ground_state": {"method": "r²SCAN", "program": "dft", "energy_above_hull_meV_per_atom": 15, "magnetic_order": "none"}, "run_times": {"this_property": ["r²SCAN relaxation in a fixed cell for the elastic constants, 2 runs (12 atoms, 100 k-points, 5 steps): 16 to 17 s each on 16 vCPUs (AMD EPYC).", "r²SCAN relaxation in a fixed cell for the elastic constants, 3 runs (12 atoms, 100 k-points): from 14 s (2 steps) to 24 s (5 steps) on 4 vCPUs (AMD EPYC), summing to 60 s.", "Together these used 13 vCPU-minutes."]}}